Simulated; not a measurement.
{"series": "The Si vacancy on VSi2 (C40)", "what_changes": "the face", "about": "These values are gathered from the members' own records, and the series may have further members that aren't given here. A pair of members is compared in the methods that have both. The methods disagree on it if two put it in opposite orders, each by more than any stated margin, and it's otherwise too close to tell if one is within that margin. Signs are counted likewise. A percentage is null where the mean size is within the margin. Agreement between methods doesn't show that they're right.", "quantities": [{"quantity": "its migration barrier in the easiest direction, in eV", "methods_and_checks": ["Plane-wave DFT, on the structures of each member's meta-GGA, which began from a learned potential's search. PBEsol and RPBE are single points. A migration barrier is the highest saddle of the lowest route found on which the defect advances without end, over the lowest form that has the same atoms, which needn't lie on that route. The faces are bare and relaxed, and are ideal cuts unless a note says otherwise. A plane's energy here is the mean of an ideal cut's two sides, so a single face of another plane can be lower. This method missed its lab check. The main method differed from 11 measured barriers of a metal's own adatom, on faces of Al, Cu, Ir, Rh and W, by 22% on average (9 too high), and gave no value for 1 more. Our limit for passing is 20%. Vacancies, formation energies and compounds' faces are unchecked."], "members": [{"member": "(0001)"}, {"member": "(10-11)"}, {"member": "(10-12)"}, {"member": "(11-20)"}]}, {"quantity": "its activation energy in the easiest direction, with its effective formation from the bulk at the exact composition, in eV", "methods_and_checks": ["Plane-wave DFT, on the structures of each member's meta-GGA, which began from a learned potential's search. PBEsol and RPBE are single points. A migration barrier is the highest saddle of the lowest route found on which the defect advances without end, over the lowest form that has the same atoms, which needn't lie on that route. The faces are bare and relaxed, and are ideal cuts unless a note says otherwise. A plane's energy here is the mean of an ideal cut's two sides, so a single face of another plane can be lower. This method missed its lab check. The main method differed from 11 measured barriers of a metal's own adatom, on faces of Al, Cu, Ir, Rh and W, by 22% on average (9 too high), and gave no value for 1 more. Our limit for passing is 20%. Vacancies, formation energies and compounds' faces are unchecked."], "members": [{"member": "(0001)"}, {"member": "(10-11)"}, {"member": "(10-12)"}, {"member": "(11-20)"}]}]}